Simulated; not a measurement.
{"property": "hyperfine couplings of a paramagnetic defect, as ESR and ENDOR would see them", "host": "diamond", "formula": "C", "defect": "O on a site of C next to S on a site of C", "symbol": "O_C–S_C", "charge": 1, "spin_S": "1/2", "method": "Every coupling is calculated by DFT, and not measured, in the plane-wave PAW program VASP 6.6.1 (a patched build), with the tensors as in Szász, Hornos, Marsman and Gali (Phys. Rev. B 88, 075202). Each is under its method's name: the screened hybrid HSE06; DD-PBE0, an unscreened hybrid with a share of 1/ε∞ = 0.173 of exact exchange (with ε∞ from r²SCAN in our DFT code); the meta-GGA r²SCAN; or the GGA PBEsol. With less exact exchange a trapped carrier tends to spread further. The cell has 216 sites, on r²SCAN's lattice from our DFT code, with the Γ point alone, a cutoff of 400 eV and the PAW files C, O and S_GW. The starting structure and the spin came from an earlier search over sites, shapes and spins, in r²SCAN and HSE06 in our DFT code. HSE06 relaxed it at that spin, aiming at forces under 0.05 eV/Å. Each method was then made self-consistent at that one structure and spin, from HSE06's orbitals. The contact term includes VASP's perturbative term for the core's polarisation at C and O, which VASP finds with a GGA's potential in every method. It leaves out the frozen core's polarisation at S. The calculation is scalar-relativistic, with no spin–orbit coupling, and so has no g shift and no orbital term. It has no vibrations either. Nuclear spins, moments and abundances are from EasySpin's table, after Stone (IAEA INDC(NDS)-0658 and 0650).", "lab_check": "For nuclei other than transition-metal guests' own, the method passed its check against 73 measured couplings of 45 centres: HSE06's median error in a coupling's size was 7%, with 65 within 30%. DD-PBE0's was 7%, r²SCAN's 10% and PBEsol's 19%. HSE06's median error in 16 measured quadrupole couplings' sizes was 8%, and 58 of 71 centres had the point group of their source's model. Signs weren't checked, and many of the measured values were read from abstracts or from others' tables. Another 8 measured centres have no finished calculation.", "known_error": "In tests in HSE06 on a few centres, the largest coupling of the atom with the most spin changed by up to 7% in a cell twice as large (5 centres, in SiC, AlN, Si₃N₄ and HfO₂), by up to 3% with a higher cutoff and finer grids (9 centres), and by under 1% when relaxed further (10). In the first two of those tests, weaker couplings changed by up to 11% and 6%. All of those were at the Γ point. For five more centres in smaller cells of InGaZnO₄, In₂O₃ and ZnO, three of them at a mean-value point, the higher cutoff and finer grids changed none by over 4%. In narrower gaps the spin reaches further, and the errors are larger: for Se⁺ in Si, in PBEsol, 512 sites on a mesh changed the nearest Si's coupling by about 20%, and a weaker one by over a factor of two. Each PAW file was tested on a few small radicals or free ions, against all-electron X2C in PySCF in the same functional, with the coupling's operator by our own code. Each isotope below has VASP's error in a for the worst test with s-like spin, and for the worst with pure p or d spin, whose a comes from polarisation alone, where there was such a test. Those errors are percentages of the all-electron HSE06 value, and a positive one lies on the side away from zero. With p or d spin, much of r²SCAN's and PBEsol's difference from HSE06 in a is this error in the core's treatment, so b and the atoms' spins compare the functionals more fairly. The field gradients weren't tested in that way. Quadrupole couplings of B, Zn, Ga, Ge and In may be somewhat off. Searching 61 defects again, with three times the random moves, found a lower state at 7 of their 183 stable charges (4%).", "definitions": "Couplings are for H = S·A·I, with the state's whole spin S, and include the sign of the isotope's magnetic moment. The isotropic part a is the contact term. The axial part b is half of the dipolar principal value of largest size, so an axial tensor has a + 2b along its axis and a − b across it. At g = 2, 28.0 MHz splits a line by 1 mT. Vzz is the electric field gradient's principal value of largest size, and η is |Vxx − Vyy|/|Vzz|. In the methods other than HSE06, b and Vzz are from the principal values whose axes lie nearest to HSE06's. An atom's spin is the net spin, in electrons, of all the space that is nearer to it than to any other atom, so a vacancy's is shared among its neighbours. The parts by angular momentum are those within its PAW sphere, which misses much of a diffuse orbital and can take in some of a neighbour's. Places are in Å from the defect's middle. They and the axes are in the Cartesian frame of the primitive cell below. A small v is a vacancy.", "structure_in_HSE06": {"in_words": "One O lies 0.61 Å from a 4-fold site of C, with 2 C at 1.39 Å. One S lies on a 4-fold site of C, with 3 C at 1.68 to 1.72 Å and 1 O at 2.12 Å. Those two atoms are 2.12 Å apart.", "atoms_as_element_x_y_z_spin": ["O -0.53 0.53 -0.75 0.09", "S 0.53 -0.53 0.75 0.02", "C 0.53 1.26 -1.26 0.01", "C -1.26 -0.53 -1.26 0.01", "C 1.55 0.40 1.71 0.00", "C -0.40 -1.55 1.71 0.00", "C 1.52 -1.52 -0.25 0.01", "C -1.38 1.38 0.87 0.66", "C -0.34 2.18 -2.06 0.00", "C -2.18 0.34 -2.06 0.00"]}, "spin_on_all_atoms_by_element": {"HSE06": {"C": 0.89, "O": 0.09, "S": 0.02}, "DD-PBE0": {"C": 0.89, "O": 0.09, "S": 0.02}, "r²SCAN": {"C": 0.9, "O": 0.08, "S": 0.02}, "PBEsol": {"C": 0.88, "O": 0.09, "S": 0.03}}, "isotopes": {"¹⁷O": {"I": "5/2", "γ/2π_MHz/T": -5.774, "Q_barn": -0.0256, "natural_abundance_percent": 0.038, "tests_on_radicals": {"with s-like spin": {"all_electron_a_in_HSE06_MHz": -275, "VASP's_error_percent": {"HSE06": 3, "r²SCAN": 15, "PBEsol": 6}}, "with pure p spin": {"all_electron_a_in_HSE06_MHz": -58.8, "VASP's_error_percent": {"HSE06": 5, "r²SCAN": 69, "PBEsol": 19}}, "VASP's_error_in_b_in_HSE06_percent": 2}}, "³³S": {"I": "3/2", "γ/2π_MHz/T": 3.272, "Q_barn": -0.0678, "natural_abundance_percent": 0.76, "tests_on_radicals": {"with s-like spin": {"all_electron_a_in_HSE06_MHz": 230, "VASP's_error_percent": {"HSE06": 1, "r²SCAN": -3, "PBEsol": 3}}, "with pure p spin": {"all_electron_a_in_HSE06_MHz": 34.3, "VASP's_error_percent": {"HSE06": -1, "r²SCAN": -18, "PBEsol": 18}}, "VASP's_error_in_b_in_HSE06_percent": 0}}, "¹³C": {"I": "1/2", "γ/2π_MHz/T": 10.708, "natural_abundance_percent": 1.07, "tests_on_radicals": {"with s-like spin": {"all_electron_a_in_HSE06_MHz": 288, "VASP's_error_percent": {"HSE06": 1, "r²SCAN": 9, "PBEsol": 5}}, "with pure p spin": {"all_electron_a_in_HSE06_MHz": 83.2, "VASP's_error_percent": {"HSE06": 5, "r²SCAN": 40, "PBEsol": 19}}, "VASP's_error_in_b_in_HSE06_percent": 3}}}, "about_the_shells": "No symmetry was imposed on the runs. The approximate point group has those of the crystal's operations that keep the nearby atoms within 0.07 Å (0.2 Å in a flexible network, if its bonds match), and the main spins and their couplings within 15%, in HSE06 or on a mesh if one was run. Spins and tensors are averaged over it, since the supercell and its k-point often have less symmetry than the defect. Where they split like nuclei by more than that, the group found is too low. A shell is the nuclei of one element that lie about as far from the defect's middle and whose principal values match within about 5% of the largest, by symmetry or by chance. Its values are their mean, and its place, neighbours and axis are those of one of them. Only the defect's own atoms, those with the most spin and the most strongly coupled are given, and none that lies nearly as close to the defect's image in the next cell. The values are for one frozen structure, whose spin can be gathered on fewer atoms than ESR finds. A real centre that hops or tunnels between like distortions shows their average, and one on another of the host's sites may differ.", "approximate_point_group": "Cs", "shells": [{"nucleus": "¹⁷O", "count": 1, "role": "the defect's own", "place_Å": "-0.53 0.53 -0.75", "from_the_nearest_atom_with_the_most_spin_Å": 2.02, "neighbours": "2 C at 1.39 Å", "spin_on_each_atom": {"HSE06": 0.088, "DD-PBE0": 0.088, "r²SCAN": 0.085, "PBEsol": 0.091}, "spin_in_its_sphere_in_HSE06": {"s": 0.016, "p": 0.055}, "isotropic_a_MHz": {"HSE06": -154, "DD-PBE0": -153, "r²SCAN": -156, "PBEsol": -148}, "core's_part_of_a_in_HSE06_MHz": 7.38, "axial_b_MHz": {"HSE06": -12.5, "DD-PBE0": -12.4, "r²SCAN": -11.9, "PBEsol": -12.3}, "principal_values_in_HSE06_MHz": [-179, -142, -141], "axis_of_b_in_HSE06": "-0.52 0.52 0.68", "quadrupole_coupling_eQVzz/h_MHz": {"HSE06": -13.4, "DD-PBE0": -13.3, "r²SCAN": -13.3, "PBEsol": -12.6}, "η_in_HSE06": 0.76}, {"nucleus": "³³S", "count": 1, "role": "the defect's own", "place_Å": "0.53 -0.53 0.75", "from_the_nearest_atom_with_the_most_spin_Å": 2.71, "neighbours": "3 C at 1.68 to 1.72 Å", "spin_on_each_atom": {"HSE06": 0.02, "DD-PBE0": 0.021, "r²SCAN": 0.02, "PBEsol": 0.027}, "spin_in_its_sphere_in_HSE06": {"s": 0.005, "p": 0.007, "d": 0.004}, "isotropic_a_MHz": {"HSE06": 26.1, "DD-PBE0": 27.0, "r²SCAN": 28.2, "PBEsol": 32.8}, "axial_b_MHz": {"HSE06": 2.14, "DD-PBE0": 2.14, "r²SCAN": 2.19, "PBEsol": 2.2}, "principal_values_in_HSE06_MHz": [30.4, 25.0, 23.0], "axis_of_b_in_HSE06": "0.34 -0.34 0.87", "quadrupole_coupling_eQVzz/h_MHz": {"HSE06": 43.2, "DD-PBE0": 42.8, "r²SCAN": 42.3, "PBEsol": 40.7}, "η_in_HSE06": 0.07}, {"nucleus": "¹³C", "count": 1, "role": "the one with the most spin in HSE06", "place_Å": "-1.38 1.38 0.87", "neighbours": "3 C at 1.48 to 1.50 Å", "spin_on_each_atom": {"HSE06": 0.659, "DD-PBE0": 0.645, "r²SCAN": 0.66, "PBEsol": 0.586}, "spin_in_its_sphere_in_HSE06": {"s": 0.038, "p": 0.42}, "isotropic_a_MHz": {"HSE06": 175, "DD-PBE0": 163, "r²SCAN": 223, "PBEsol": 129}, "core's_part_of_a_in_HSE06_MHz": -91.8, "axial_b_MHz": {"HSE06": 76.9, "DD-PBE0": 75.8, "r²SCAN": 79.3, "PBEsol": 68.9}, "principal_values_in_HSE06_MHz": [329, 98.3, 97.8], "axis_of_b_in_HSE06": "-0.57 0.57 0.60"}, {"nucleus": "¹³C", "count": 2, "place_Å": "-3.04 1.24 2.50", "from_the_nearest_atom_with_the_most_spin_Å": 2.33, "neighbours": "4 C at 1.53 to 1.55 Å", "spin_on_each_atom": {"HSE06": 0.041, "DD-PBE0": 0.04, "r²SCAN": 0.041, "PBEsol": 0.041}, "spin_in_its_sphere_in_HSE06": {"s": 0.006, "p": 0.022}, "isotropic_a_MHz": {"HSE06": 44.1, "DD-PBE0": 43.2, "r²SCAN": 47.3, "PBEsol": 40.7}, "core's_part_of_a_in_HSE06_MHz": -3.91, "axial_b_MHz": {"HSE06": 4.72, "DD-PBE0": 4.69, "r²SCAN": 4.85, "PBEsol": 4.55}, "principal_values_in_HSE06_MHz": [53.5, 39.5, 39.2], "axis_of_b_in_HSE06": "-0.60 0.53 0.60"}, {"nucleus": "¹³C", "count": 2, "place_Å": "-2.14 0.36 1.61", "from_the_nearest_atom_with_the_most_spin_Å": 1.48, "neighbours": "4 C at 1.48 to 1.55 Å", "spin_on_each_atom": {"HSE06": -0.001, "DD-PBE0": 0.001, "r²SCAN": -0.005, "PBEsol": 0.008}, "spin_in_its_sphere_in_HSE06": {"s": -0.004, "p": -0.017}, "isotropic_a_MHz": {"HSE06": -28.2, "DD-PBE0": -26.1, "r²SCAN": -28.9, "PBEsol": -20.4}, "core's_part_of_a_in_HSE06_MHz": 3.11, "axial_b_MHz": {"HSE06": 1.3, "DD-PBE0": 1.35, "r²SCAN": 1.28, "PBEsol": 1.43}, "principal_values_in_HSE06_MHz": [-30.1, -28.9, -25.6], "axis_of_b_in_HSE06": "0.60 0.56 -0.57"}, {"nucleus": "¹³C", "count": 1, "place_Å": "-3.04 3.04 0.69", "from_the_nearest_atom_with_the_most_spin_Å": 2.34, "neighbours": "4 C at 1.53 to 1.55 Å", "spin_on_each_atom": {"HSE06": 0.021, "DD-PBE0": 0.021, "r²SCAN": 0.021, "PBEsol": 0.021}, "spin_in_its_sphere_in_HSE06": {"s": 0.003, "p": 0.01}, "isotropic_a_MHz": {"HSE06": 20.9, "DD-PBE0": 20.2, "r²SCAN": 22.6, "PBEsol": 18.1}, "core's_part_of_a_in_HSE06_MHz": -1.86, "axial_b_MHz": {"HSE06": 2.55, "DD-PBE0": 2.53, "r²SCAN": 2.62, "PBEsol": 2.43}, "principal_values_in_HSE06_MHz": [25.9, 18.6, 18.0], "axis_of_b_in_HSE06": "0.64 -0.64 -0.43"}, {"nucleus": "¹³C", "count": 1, "place_Å": "-2.14 2.14 -0.18", "from_the_nearest_atom_with_the_most_spin_Å": 1.5, "neighbours": "4 C at 1.50 to 1.56 Å", "spin_on_each_atom": {"HSE06": -0.008, "DD-PBE0": -0.007, "r²SCAN": -0.011, "PBEsol": -0.001}, "spin_in_its_sphere_in_HSE06": {"s": -0.003, "p": -0.016}, "isotropic_a_MHz": {"HSE06": -18.3, "DD-PBE0": -15.9, "r²SCAN": -17.5, "PBEsol": -9.28}, "core's_part_of_a_in_HSE06_MHz": 3.17, "axial_b_MHz": {"HSE06": 0.77, "DD-PBE0": 0.84, "r²SCAN": 0.8, "PBEsol": 0.98}, "principal_values_in_HSE06_MHz": [-19.8, -18.3, -16.8]}, {"nucleus": "¹³C", "count": 2, "place_Å": "-3.00 -0.53 0.69", "from_the_nearest_atom_with_the_most_spin_Å": 2.51, "neighbours": "4 C at 1.54 to 1.55 Å", "spin_on_each_atom": {"HSE06": 0.01, "DD-PBE0": 0.01, "r²SCAN": 0.011, "PBEsol": 0.01}, "spin_in_its_sphere_in_HSE06": {"s": 0.002, "p": 0.006}, "isotropic_a_MHz": {"HSE06": 14.9, "DD-PBE0": 14.9, "r²SCAN": 16.3, "PBEsol": 15.3}, "core's_part_of_a_in_HSE06_MHz": -0.85, "axial_b_MHz": {"HSE06": 1.46, "DD-PBE0": 1.44, "r²SCAN": 1.5, "PBEsol": 1.36}, "principal_values_in_HSE06_MHz": [17.9, 13.7, 13.2], "axis_of_b_in_HSE06": "0.79 0.52 0.31"}], "agreement_between_methods": {"about": "Each is against HSE06. The overlap is 1 − Σ|s − s′|/Σ(|s| + |s′|) over all atoms, and is 1 where their spins are the same. The counts and the mean are over the shells above that have a principal value of 5 MHz or more in HSE06, and the mean is of the changes' sizes, in the principal value whose axis lies nearest to that of HSE06's largest.", "DD-PBE0": {"overlap_of_the_atoms'_spins": 0.99, "shells_with_the_same_sign_of_a": "8 of 8", "same_strongest_shell": true, "mean_change_in_the_largest_principal_value_percent": 4}, "r²SCAN": {"overlap_of_the_atoms'_spins": 0.98, "shells_with_the_same_sign_of_a": "8 of 8", "same_strongest_shell": true, "mean_change_in_the_largest_principal_value_percent": 6}, "PBEsol": {"overlap_of_the_atoms'_spins": 0.93, "shells_with_the_same_sign_of_a": "8 of 8", "same_strongest_shell": true, "mean_change_in_the_largest_principal_value_percent": 16}}, "host_crystal": {"space_group": "Fd-3m", "primitive_cell_Å": ["0.0000 1.7799 -1.7799", "-1.7799 -1.7799 0.0000", "0.0000 1.7799 1.7799"], "supercell_matrix": [[-3, 0, 3], [-3, 0, -3], [-3, -6, -3]], "nearest_image_Å": 10.7}, "run_times": ["a rough start in PBEsol or PBEsol+U, an HSE06 relaxation, and the couplings in HSE06 and then in the three other methods, in VASP (216 atoms): 2,624 s on 16 vCPUs (AMD EPYC)."]}